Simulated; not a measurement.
{"formula": "PdAuF5", "space_group": "P-1", "property": "phonon spectrum", "method": {"name": "harmonic phonons by finite displacements in r²SCAN", "program": "Our DFT code for the forces and phonopy 4.13 for the interpolation, with our own scripts for the force constants and sums", "known_error": "In our tests of r²SCAN, 11 of 136 crystals with a measured structure had an imaginary mode, and in 7 crystals whose lowest mode was at 20i to 73i cm⁻¹, VASP's lay within 9 cm⁻¹ of it."}, "notes": ["The LO–TO splitting is from Born charges and ε∞ found by perturbation theory in our DFT code with PBEsol+U, on the crystal as relaxed in PBEsol+U, with a U of 3.5 eV on Pd, so the longitudinal modes and the highest frequency are less sure than the rest.", "The optical frequencies at Γ are without the shift of the longitudinal modes.", "The zone's boundary is listed only where a wave doubles the cell.", "The dispersion's lines are in the reciprocal axes of the conventional cell, and run from Γ up to the wave that doubles the primitive cell. A point with * is interpolated, which is least sure for the lowest branches, and can make a real mode imaginary. At ζ = 0 the longitudinal modes have their shift for that direction. On a superlattice under 10 Å across, a low mode with * can be off by half or more, as one was in our test of HfVGe. Here the interpolation may well make the lowest modes too soft.", "A negative frequency is an imaginary one.", "Wavevectors q are in the reciprocal axes of the conventional cell.", "The values leave out spin–orbit coupling.", "The remaining notes are on the crystal's structure and ground state.", "r²SCAN can choose the wrong magnetic order, or give one to a crystal that really has none."], "caution": "Some of these results are doubtful; see the notes after them.", "values": {"has_imaginary_modes": null, "highest_frequency_cm-1": 614, "optical_frequencies_at_gamma_cm-1": [90, 113, 119, 139, 145, 180, 187, 212, 215, 222, 259, 318, 328, 480, 511, 518, 546, 569], "highest_longitudinal_frequency_at_gamma_cm-1": 614, "frequencies_at_zone_boundary_cm-1": {"q = (1/2, 1/2, 1/2)": [-16, 64, 70, 73, 91, 110, 142, 145, 151, 215, 216, 233, 251, 252, 324, 339, 442, 483, 521, 548, 572], "q = (1/2, 0, 1/2)": [33, 70, 85, 88, 93, 98, 124, 128, 173, 205, 226, 240, 269, 290, 292, 309, 442, 493, 527, 550, 579], "q = (0, 0, 1/2)": [34, 46, 70, 82, 93, 97, 114, 158, 171, 192, 204, 221, 268, 291, 297, 299, 488, 511, 526, 550, 595], "q = (0, 1/2, 0)": [40, 55, 78, 82, 87, 100, 119, 150, 173, 179, 205, 220, 284, 288, 292, 301, 490, 512, 527, 552, 583], "q = (1/2, 0, 0)": [40, 46, 55, 69, 77, 137, 151, 160, 163, 207, 216, 222, 241, 257, 321, 342, 449, 488, 516, 546, 573], "q = (0, 1/2, 1/2)": [52, 57, 58, 72, 88, 115, 125, 139, 174, 179, 207, 224, 234, 256, 327, 333, 476, 512, 519, 548, 578], "q = (1/2, 1/2, 0)": [54, 55, 81, 84, 89, 99, 126, 127, 173, 210, 224, 240, 271, 288, 291, 312, 442, 495, 524, 550, 582]}, "dispersion_cm-1": {"(ζ, 0, 0)": {"ζ = 0": [0, 0, 0, 90, 113, 119, 139, 145, 180, 187, 214, 216, 222, 259, 318, 332, 480, 518, 542, 557, 571], "ζ = 1/8*": [12, 15, 39, 105, 110, 115, 141, 148, 178, 182, 213, 215, 224, 259, 318, 333, 481, 517, 536, 552, 571], "ζ = 1/4*": [22, 29, 56, 94, 100, 133, 151, 164, 172, 175, 210, 214, 225, 258, 319, 336, 482, 509, 518, 549, 572], "ζ = 3/8*": [32, 41, 65, 72, 85, 136, 156, 157, 167, 208, 215, 216, 226, 257, 320, 339, 468, 488, 516, 547, 573], "ζ = 1/2": [40, 46, 55, 69, 77, 137, 151, 160, 163, 207, 216, 222, 241, 257, 321, 342, 449, 488, 516, 546, 573]}, "(0, ζ, 0)": {"ζ = 0": [0, 0, 0, 90, 113, 119, 139, 145, 181, 194, 215, 218, 222, 259, 318, 334, 480, 511, 518, 554, 594], "ζ = 1/8*": [11, 21, 22, 86, 113, 117, 137, 146, 179, 187, 212, 216, 236, 263, 316, 331, 482, 511, 519, 554, 592], "ζ = 1/4*": [22, 42, 44, 78, 108, 117, 129, 148, 174, 181, 209, 217, 254, 271, 309, 323, 485, 512, 523, 553, 588], "ζ = 3/8*": [33, 57, 64, 74, 97, 113, 119, 149, 173, 179, 206, 219, 272, 281, 300, 311, 488, 512, 526, 552, 584], "ζ = 1/2": [40, 55, 78, 82, 87, 100, 119, 150, 173, 179, 205, 220, 284, 288, 292, 301, 490, 512, 527, 552, 583]}, "(0, 0, ζ)": {"ζ = 0": [0, 0, 0, 90, 113, 119, 139, 145, 187, 191, 213, 216, 222, 259, 320, 330, 480, 511, 518, 552, 607], "ζ = 1/8*": [8, 19, 24, 86, 110, 119, 131, 151, 187, 188, 212, 214, 230, 262, 317, 328, 482, 511, 519, 552, 606], "ζ = 1/4*": [16, 37, 48, 76, 105, 116, 121, 155, 180, 191, 209, 216, 244, 271, 310, 321, 484, 511, 522, 551, 601], "ζ = 3/8*": [26, 50, 64, 73, 96, 107, 116, 158, 173, 192, 206, 219, 259, 284, 299, 311, 487, 511, 525, 551, 597], "ζ = 1/2": [34, 46, 70, 82, 93, 97, 114, 158, 171, 192, 204, 221, 268, 291, 297, 299, 488, 511, 526, 550, 595]}}, "density_of_states": {"bin_width_cm-1": 40, "percent_of_modes": [3, 12, 13, 10, 7, 13, 6, 7, 4, 0, 0, 3, 8, 8, 5, 0], "percent_imaginary": "<0.1"}, "mean_frequency_cm-1": null, "zero_point_energy_meV_per_atom": null, "vibrational_entropy_J_per_K_mol_atoms": null, "isochoric_heat_capacity_J_per_K_mol_atoms": null}, "structure": {"cell": {"a": 4.147, "b": 5.016, "c": 5.571, "alpha": 91.38, "beta": 101.3, "gamma": 110.84}, "sites": [["Pd", "1a", 0, 0, 0], ["Au", "1g", 0, 0.5, 0.5], ["F", "1d", 0.5, 0, 0], ["F", "2i", 0.1455, 0.3907, 0.8242], ["F", "2i", 0.2005, 0.249, 0.3603]], "relaxed_in": "r²SCAN", "starting_structure": "a calculated one, made by putting other elements into a structure from the Materials Project or the Crystallography Open Database and relaxing it with the learned potential PET-OMat"}, "ground_state": {"method": "r²SCAN", "program": "our DFT code", "energy_above_hull_meV_per_atom": 27, "magnetic_order": "antiferromagnetic"}, "notes_on_the_results": {"notes": ["The force constants are from frozen waves at 8 distinct wavevectors, on a superlattice that is at least 8 Å across. One more wave was calculated, where the interpolation was imaginary.", "It isn't settled whether any mode is imaginary. The lowest calculated mode is 16i cm⁻¹ at q = (1/2, 1/2, 1/2). That mode's stiffness is within the calculation's noise of zero. It has 100% of its kinetic energy on F. F moves furthest.", "The sums over the modes don't count as values, since they need every mode to be real, which is in doubt. With every imaginary mode taken as a real one of the same size, the sums over the zone give a mean frequency of 252 cm⁻¹, a zero-point energy of 46.9 meV per atom, and at 298 K an entropy of 28.9 and a heat capacity of 21.3 J/(K·mol of atoms). The lowest gap in the spectrum runs from 342 to 440 cm⁻¹.", "The forces are those of its calculated antiferromagnetic order at 0 K.", "The remaining notes are on the crystal's structure and ground state.", "Without a U, the gap in r²SCAN of a compound with moments on an open d shell can be several times too narrow."]}, "run_times": {"this_property": ["Our DFT code, r²SCAN single point, 130 runs (spin-polarised): from 14 s (14 atoms, 240 k-points) to 5.5 min (112 atoms, 40 k-points) on 16 vCPUs (AMD EPYC), summing to 2.4 h.", "Our DFT code, PBEsol+U single point (14 atoms, 48 k-points, spin-polarised): 12 s on 4 vCPUs (AMD EPYC).", "Our DFT code, PBEsol+U single point (14 atoms, 192 k-points, spin-polarised): 12 s on 16 vCPUs (AMD EPYC).", "Our DFT code, PBEsol+U relaxation (14 atoms, 96 k-points, spin-polarised, 7 steps): 20 s on 16 vCPUs (AMD EPYC).", "Our DFT code, PBEsol+U single point with band energies, 2 runs (14 atoms, 192 k-points, spin-polarised): 11 s (bands at 59 k-points) and 22 s (bands at 189 k-points) on 16 vCPUs (AMD EPYC).", "Our DFT code, PBEsol+U DFPT permittivity and Born charges with their ground state (14 atoms, 120 k-points, further k-points of its own for the field's response, spin-polarised): 81 s on 16 vCPUs (AMD EPYC).", "phonopy, phonon spectrum and thermal properties from given force constants (7 atoms): 3 s on 4 vCPUs (Intel Xeon).", "phonopy, phonon density of states from given force constants (7 atoms): 3 s on 4 vCPUs (Intel Xeon).", "phonopy, phonon dispersion from given force constants (7 atoms): 1 s on 4 vCPUs (Intel Xeon).", "Together these used 39 vCPU-hours."]}}